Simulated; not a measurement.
{"formula": "RbRhIrSb2", "space_group": "I-4m2", "property": "electric field gradients and quadrupole couplings", "method": {"name": "r²SCAN+rVV10", "program": "dft", "known_error": "These runs use's own PAW data, which differ from the ground state's."}, "notes": ["The gradients are for atoms at rest. Vzz is the tensor's principal value of largest size. A coupling is the size of eQVzz/h, for the isotope's tabulated quadrupole moment Q (Stone, IAEA, INDC(NDS)-0833, 2021).", "Spin–orbit coupling is left out, which can move the gradients at and beside Ir and Sb. In our tests it moved some heavy elements' by next to nothing, and Bi's in Bi₂Se₃ by over half."], "caution": "Some of these results are doubtful; see the notes after them.", "values": {"sites": {"Rb": {"Vzz_1e21_V_per_m2": -2.95, "asymmetry": 0.0, "isotope": "87Rb", "quadrupole_coupling_size_MHz": 9.51, "highest_NQR_line_MHz": 4.75}, "Rh": {"Vzz_1e21_V_per_m2": 3.16, "asymmetry": 0.0}, "Ir": {"Vzz_1e21_V_per_m2": 10.6, "asymmetry": 0.0, "Vzz_axis": "along c", "isotope": "191Ir", "quadrupole_coupling_size_MHz": 209, "highest_NQR_line_MHz": 105}, "Sb": {"Vzz_1e21_V_per_m2": -9.73, "asymmetry": 0.12, "isotope": "121Sb", "quadrupole_coupling_size_MHz": 128, "highest_NQR_line_MHz": 38.2}}}, "structure": {"cell": {"a": 4.163, "c": 14.911}, "sites": [["Rb", "2a", 0, 0, 0], ["Rh", "2c", 0, 0.5, 0.25], ["Ir", "2d", 0, 0.5, 0.75], ["Sb", "4e", 0, 0, 0.3527]], "relaxed_in": "r²SCAN+rVV10", "starting_structure": "a calculated one from the Open Quantum Materials Database"}, "ground_state": {"method": "r²SCAN+rVV10", "program": "dft", "energy_above_hull_meV_per_atom": 5, "magnetic_order": "none"}, "notes_on_the_results": {"notes": ["By Löwdin's projections in the DFT code, Ir's d orbitals hold 8.18 electrons, and dxy + dx²−y² − (dxz + dyz)/2 − dz² is −0.14, with z along the axis of Vzz. These counts move charge from anions to cations, so they compare only between sites with like neighbours, and to about 0.03 electron. A positive imbalance makes Vzz more positive, but uneven p orbitals, which aren't counted, often outweigh it.", "The gradient at Ir is less sure than the known error says.", "At Rb, Rh and Sb, a coarser mesh of k-points may change the gradient by up to a quarter, or by 0.04 × 10²¹ V/m² where it is small."]}, "run_times": {"this_property": ["r²SCAN+rVV10 single point with electric field gradients (5 atoms, 3,087 k-points): 89 s on 4 vCPUs (Intel Xeon).", "r²SCAN+rVV10 single point with electric field gradients on a coarser k-mesh as a check (5 atoms, 1,728 k-points): 49 s on 4 vCPUs (Intel Xeon).", "r²SCAN+rVV10 single point (5 atoms, 800 k-points): 39 s on 4 vCPUs (Intel Xeon).", "Together these used 12 vCPU-minutes."]}}